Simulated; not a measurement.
{"formula": "MnSnRuO6", "space_group": "P4_2nm", "property": "band gap", "method": {"name": "HSE06, without phonons or spin–orbit coupling", "program": "dft", "known_error": "In our tests on 44 magnetic insulators of 3d metals, HSE06 missed the measured gap, mostly an edge of absorption, by 0.7 eV on average, and was usually too wide."}, "notes": ["The least direct gap is taken within one spin.", "HSE06's band edges were sought on its k-mesh, at points where the ground state's bands lie at or near their edges, and where its own levels pointed to a narrower gap. So a place that symmetry doesn't fix is usually taken from those bands, and is only rough.", "Spin–orbit coupling, which is left out, may change this gap.", "An atomic sphere holds only a third to three quarters of a 4d or 5d ion's spin.", "Coordinates of k are in the reciprocal axes of the conventional cell.", "The remaining notes are on the crystal's structure and ground state.", "The magnetic orders were compared without spin–orbit coupling, which is strong on Ru, and can change which is lowest.", "r²SCAN+U can choose the wrong magnetic order, or give one to a crystal that really has none."], "caution": "Some of these results are doubtful; see the notes after them.", "structure": {"cell": {"a": 4.574, "c": 9.219}, "sites": [["Mn", "2a", 0, 0, 0], ["Sn", "2a", 0, 0, 0.3329], ["Ru", "2a", 0, 0, 0.6663], ["O", "4c", 0.1839, 0.1839, 0.8387], ["O", "4c", 0.2007, 0.2007, 0.5031], ["O", "4c", 0.1961, 0.1961, 0.1583]], "relaxed_in": "r²SCAN+U (U = 1.7 eV on Mn)", "starting_structure": "a calculated one from the Alexandria database"}, "values": {"band_gap_eV": 1.42, "gap_type": "indirect", "valence_top_at": "near k = (0.5, 0.31, 0.5)", "conduction_bottom_at": "near k = (0.2, 0.2, 0)", "least_direct_gap_eV": 1.54, "least_direct_gap_at": "near k = (0.5, 0.29, 0.5)", "band_gap_with_spin_orbit_eV": null, "sizes_of_the_largest_moments_within_atomic_spheres_μB": {"Mn": 2.7, "Ru": 1.19}}, "ground_state": {"method": "r²SCAN+U", "program": "dft", "energy_above_hull_meV_per_atom": 46, "band_gap_eV": 0.16, "band_gap_with_spin_orbit_eV": 0.17, "magnetic_order": "ferrimagnetic"}, "notes_on_the_results": {"notes": ["Both edges belong to the majority spin.", "HSE06 can hold up moments and open a false gap in a compound of a 4d or 5d metal that is really a metal, as many ruthenates and molybdates are.", "HSE06 with spin–orbit coupling isn't set up here for magnets. The change that the coupling makes in r²SCAN+U would leave a gap of 1.43 eV, but what it does to this partly filled shell there needn't hold in HSE06."]}, "run_times": {"this_property": ["HSE06 single point with band energies, 3 runs (18 atoms, 75 k-points, spin-polarised): from 58 s (bands at 8 k-points) to 81 s (bands at 12 k-points) on 16 vCPUs (AMD EPYC), summing to 3.4 min."]}}